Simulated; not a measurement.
{"formula": "Cu2ZnGeSe2S2", "space_group": "Fmm2", "property": "relaxed structure and formation energy", "method": {"name": "r²SCAN", "program": "dft", "known_error": "On compounds other than oxides and halides in our tests, it missed measured formation enthalpies by 0.06 eV per atom and volumes by 1.6% on average. Its competing phases and elements may have used any of our builds. Put on one zero, their energies agreed within 0.13 meV per atom in nine of ten, but about one magnetic run in fifty ended in another state."}, "notes": ["A learned potential took the relaxation's first steps, and DFT finished it. No distortion of lower symmetry was looked for, except any that an order of spins or orbitals brings, so the crystal may be unstable against one.", "The hull is built from a list of measured and predicted phases of these elements, in the same method. Most of those were relaxed by a learned potential and then loosely by DFT, which in a few left the potential's cell as it was.", "In our tests the cohesive energies of 22 transition metals missed by 0.4 eV per atom on average, and a compound carries its elements' errors in proportion.", "The formation energy is relative to fcc Cu, hcp Zn, diamond Ge, trigonal Se and orthorhombic S₈.", "The relaxed crystal is itself among the listed phases, one from the Materials Project.", "r²SCAN puts Cu's and Ag's filled d levels too high, so such a compound's gap is typically 0.6 to 1.1 eV too narrow, and can close."], "caution": "Some of these results are doubtful; see the notes after them.", "structure": {"cell": {"a": 7.619, "b": 7.723, "c": 10.919}, "sites": [["Cu", "8b", 0.25, 0.25, 0], ["Zn", "4a", 0, 0, 0.2289], ["Ge", "4a", 0, 0, 0.7338], ["Se", "8c", 0, 0.2466, 0.8647], ["S", "8d", 0.2404, 0, 0.6087]], "relaxed_in": "r²SCAN", "before_relaxation": {"source": "a calculated one from the Materials Project", "space_group": "Fmm2", "cell": {"a": 7.745, "b": 7.778, "c": 10.917}, "sites": [["Cu", "8b", 0.25, 0.25, 0], ["Zn", "4a", 0, 0, 0.2342], ["Ge", "4a", 0, 0, 0.7334], ["Se", "8c", 0, 0.2452, 0.8689], ["S", "8d", 0.242, 0, 0.6106]]}}, "values": {"formation_energy_eV_per_atom": -0.489, "energy_above_hull_meV_per_atom": 16, "cohesive_energy_eV_per_atom": 3.5, "band_gap_eV": 0.4, "gap_is_direct": true, "least_direct_gap_eV": 0.4, "density_g_per_cm3": 5.04, "volume_Å3_per_atom": 20.08, "magnetic_order": "none", "dimensions_of_bonding": 3, "is_polar": true, "nearest_neighbours_Å": {"Cu–S": 2.27, "Ge–S": 2.29, "Zn–S": 2.37, "Ge–Se": 2.38}, "neighbours": {"Cu": "2 S at 2.27 Å and 2 Se at 2.41 Å [CuS₂Se₂ tetrahedron, angles 104 to 117°]", "Zn": "2 S at 2.37 Å and 2 Se at 2.46 Å [ZnS₂Se₂ tetrahedron, angles 106 to 113°]", "Ge": "2 S at 2.29 Å and 2 Se at 2.38 Å [GeS₂Se₂ tetrahedron]", "Se": "1 Ge at 2.38 Å, 2 Cu at 2.41 Å and 1 Zn at 2.46 Å", "S": "2 Cu at 2.27 Å, 1 Ge at 2.29 Å and 1 Zn at 2.37 Å"}, "shortest_distances_of_other_pairs_Å": {"Cu–Zn": 3.69, "Cu–Ge": 3.72, "Cu–Cu": 3.81, "Zn–Ge": 3.81}, "lowest_mixture_of_other_formulas": [{"formula": "Cu5Ge2Se7", "space_group": "C2", "share_of_atoms": 0.467, "formation_energy_eV_per_atom": -0.311, "structure_is_by_analogy": true}, {"formula": "Cu2ZnGeS4", "space_group": "I-4", "share_of_atoms": 0.333, "formation_energy_eV_per_atom": -0.566, "structure_is_from": "our own calculations"}, {"formula": "ZnS", "space_group": "F-43m", "share_of_atoms": 0.167, "formation_energy_eV_per_atom": -0.982, "structure_is_from": "the Materials Project"}, {"formula": "GeSe2", "space_group": "P2_1/c", "share_of_atoms": 0.025, "formation_energy_eV_per_atom": -0.317, "structure_is_from": "the Materials Project"}, {"formula": "Ge", "share_of_atoms": 0.008}], "energy_above_that_mixture_meV_per_atom": 16}, "measured": ["Measured on Cu2ZnGeS2Se2 (alloy, I-4): band gap 1.69 eV (film, external quantum efficiency edge)."], "notes_on_the_results": {"notes": ["With a gap as narrow as this crystal's, r²SCAN can put the wrong valley lowest, as it does in Ge.", "Through its 2 Se and 2 S, Cu shares corners with 4 Cu (Cu–Se/S–Cu 104 to 117°), 4 Zn and 4 Ge. Through its 2 Se and 2 S, Zn shares corners with 8 Cu and 4 Ge. Through its 2 Se and 2 S, Ge shares corners with 8 Cu and 4 Zn.", "Another structure of this formula, one from the Materials Project in space group Pmn2_1, lies 9 meV per atom below the crystal. That structure has a formation energy of −0.498 eV per atom and 20.1 Å³ per atom, and is listed with 16 atoms in its primitive cell. On its own mesh of k-points, that structure's gap is 0.6 eV in r²SCAN (a full calculation, which looks between those k-points, may find it up to 1 eV narrower, or closed).", "No moments survive from a start with parallel spins.", "The band gap is direct, at Γ."]}, "run_times": {"relaxation_and_ground_state": ["The learned potential PET-MAD, first guess at the structure, which DFT may not use (8 atoms): 11 s on 4 vCPUs (AMD EPYC).", "r²SCAN single point, 3 runs (8 atoms): from 18 s (245 k-points) to 24 s (256 k-points) on 4 vCPUs (AMD EPYC), summing to 61 s.", "r²SCAN relaxation (8 atoms, 128 k-points, 5 steps): 19 s on 4 vCPUs (AMD EPYC).", "r²SCAN single point with band energies, 2 runs (8 atoms, 128 k-points): 14 s (bands at 4 k-points) and 34 s (bands at 136 k-points) on 4 vCPUs (AMD EPYC).", "Together these used 9.3 vCPU-minutes."]}}